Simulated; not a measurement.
{"formula": "Ni2Ga", "space_group": "P6_3/mmc", "property": "surface energy and work function", "of": {"face": "(1 0 -1 0)", "termination": "NiGa, with 2 Ni at 1.15 Å beneath it as cut"}, "method": {"name": "r²SCAN on a slab", "program": "dft", "known_error": "In our r²SCAN tests, work functions were 0.2 eV too low on average and up to 0.7 (37 faces of 16 crystals), and five elements' mean surface energies within 21% of measurement; compounds' are untested."}, "notes": ["The slab has no spin, so any moment that Ni would take up at the face is left out.", "The surface stress is rough: in our test on one face of a metal, it went from 0.8 to 1.9 N/m with the mesh and the thickness.", "The cut breaks 40.3 Ni–Ga (2.31 to 2.62 Å) and 20.2 Ni–Ni (2.62 Å) bonds per nm², for the two new faces together.", "The slab is bare and stoichiometric. A learned potential (PET-OMat) chose its cut and starting positions, from which r²SCAN relaxed it, with its middle held. A reconstruction may have been missed, and no other thickness was tried.", "The remaining notes are on the crystal's structure and ground state.", "A real form can lie above another if it is made at high pressure or temperature. DFT can also misrank two forms, as r²SCAN puts rutile above anatase, and hcp Co above bcc."], "structure": {"cell": {"a": 3.998, "c": 4.962}, "sites": [["Ni", "2a", 0, 0, 0], ["Ni", "2c", "1/3", "2/3", 0.25], ["Ga", "2d", "1/3", "2/3", 0.75]], "relaxed_in": "r²SCAN", "starting_structure": "a calculated one from the Materials Project", "slab": {"atoms": 24, "thickness_A": 13.9, "surface_cell": {"a": 4.0, "b": 4.96, "gamma": 90.0}}}, "values": {"surface_energy_J_per_m2": 2.08, "work_function_eV": 4.69, "tensile_surface_stress_averaged_over_directions_N_per_m": 4.3, "outer_atoms_move_out_from_slab_middle_A": {"Ni": -0.06, "Ga": 0.0}}, "ground_state": {"method": "r²SCAN", "program": "dft", "energy_above_hull_meV_per_atom": 32, "magnetic_order": "none"}, "notes_on_the_results": {"notes": ["Another cut of this face gives 2.12 J/m².", "The remaining notes are on the crystal's structure and ground state.", "The crystal lies 32 meV per atom above another structure of this formula, one built by analogy with a form of Pt₂Ga, in space group Pmma."]}, "run_times": {"this_property": ["The learned potential PET-OMat, first guess at the structure, which DFT may not use (6 atoms): 10 s on 4 vCPUs (AMD EPYC).", "The learned potential PET-OMat, screening and relaxations of candidate slabs, 3 runs (at most 112 atoms): from 44 s (1 face) to 4.8 min (13 faces) on 16 vCPUs (AMD EPYC), summing to 6.7 min.", "r²SCAN relaxation in a fixed cell, 2 runs (cell with vacuum): 66 s (18 atoms, 100 k-points, 5 steps) and 2.6 min (36 atoms, 48 k-points, 4 steps) on 4 vCPUs (Intel Xeon 6975P-C).", "r²SCAN relaxation in a fixed cell (36 atoms, 60 k-points, cell with vacuum, 5 steps): 87 s on 16 vCPUs (AMD EPYC).", "r²SCAN single point, 2 runs: 21 s (12 atoms, 1,463 k-points) and 39 s (36 atoms, 88 k-points, cell with vacuum) on 16 vCPUs (AMD EPYC).", "r²SCAN single point, 5 runs: from 8 s (6 atoms, 14×14×14 k-mesh) to 2.2 min (36 atoms, 112 k-points, cell with vacuum) on 4 vCPUs, summing to 5.0 min.", "r²SCAN relaxation in a fixed cell, 2 runs (cell with vacuum, 4 steps): 20 s (24 atoms, 80 k-points) and 87 s (48 atoms, 40 k-points) on 16 vCPUs (Intel Xeon).", "r²SCAN single point, 2 runs (cell with vacuum): 26 s (24 atoms, 154 k-points) and 94 s (48 atoms, 77 k-points) on 16 vCPUs (Intel Xeon).", "r²SCAN single point (6 atoms, 2,926 k-points): 69 s on 4 vCPUs (Intel Xeon).", "Together these used 4.1 vCPU-hours.", "These runs were for 5 cuts of its faces together."]}}